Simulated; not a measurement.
{"formula": "YNpBr6", "space_group": "C2", "property": "relaxed structure and formation energy", "method": {"name": "r²SCAN+rVV10", "program": "dft", "known_error": "On compounds of Pa to Cm in our tests, with or without rVV10, it missed over 50 measured formation enthalpies by 0.07 to 0.08 eV per atom and 147 volumes by 2.2% on average."}, "notes": ["The values with spin–orbit coupling rest on a further run, with no atom moved and the spins started along c. All the others leave it out. With Pa to Cm we haven't tested the coupling's effect on the formation energy against measurement, and it can differ much between functionals and between programs.", "The hull is built from a list of measured and predicted phases of these elements, in the same method. Most of those were relaxed by a learned potential and then loosely by DFT, which in a few left the potential's cell as it was.", "In our tests the cohesive energies of 22 transition metals missed by 0.4 eV per atom on average, and a compound carries its elements' errors in proportion.", "In our tests the cohesive energies of Th to Cm missed by up to 1 eV per atom.", "A label such as Br1 counts that element's sites, in the structure's order.", "Through its 6 Br, Y shares edges with 3 Np. Through its 6 Br, Np shares edges with 3 Y.", "Our list of phases has no other structure of this formula, so none was compared.", "A partly filled 5f shell has several states in r²SCAN, and a calculation can end in one that is up to 0.1 eV per atom above the lowest, with another gap and another ranking of the magnetic orders.", "The moments on neptunium are the spins alone, without the orbital moment, which opposes the spin and is usually as large or larger. The real moments on neptunium, and their order, may be quite different, or they may vanish.", "Neptunium has no stable isotope, so this crystal is radioactive.", "With spin–orbit coupling a gap in r²SCAN+rVV10 is usually too narrow, so it needn't be nearer the real one than the gap without.", "r²SCAN+rVV10 can choose the wrong magnetic order, or give one to a crystal that really has none."], "caution": "Some of these results are doubtful; see the notes after them.", "structure": {"cell": {"a": 7.316, "b": 12.401, "c": 6.77, "beta": 110.78}, "sites": [["Y", "2a", 0, 0, 0], ["Np", "2a", 0, 0.3357, 0], ["Br", "4c", 0.2324, 0.163, 0.2552], ["Br", "4c", 0.2315, 0.9969, 0.7495], ["Br", "4c", 0.2504, 0.3426, 0.7506]], "relaxed_in": "r²SCAN+rVV10", "before_relaxation": {"source": "a calculated one from the Open Quantum Materials Database", "space_group": "C2", "cell": {"a": 7.371, "b": 12.635, "c": 7.175, "beta": 110.12}, "sites": [["Y", "2a", 0, 0, 0], ["Np", "2a", 0, 0.3344, 0], ["Br", "4c", 0.2243, 0.1639, 0.2385], ["Br", "4c", 0.2316, 0.9901, 0.7611], ["Br", "4c", 0.2465, 0.3479, 0.7614]]}}, "values": {"formation_energy_eV_per_atom": -1.994, "energy_above_hull_meV_per_atom": 47, "cohesive_energy_eV_per_atom": 4.26, "band_gap_eV": 1.82, "gap_is_direct": false, "least_direct_gap_eV": 1.87, "density_g_per_cm3": 4.66, "volume_Å3_per_atom": 35.89, "magnetic_order": "ferromagnetic", "kind_of_order_is_decided_in_this_method": false, "net_moment_μB_per_formula_unit": 4.0, "formation_energy_with_spin_orbit_eV_per_atom": -1.962, "band_gap_with_spin_orbit_eV": 1.65, "dimensions_of_bonding": 2, "is_polar": true, "nearest_neighbours_Å": {"Y–Br": 2.79, "Np–Br": 2.89}, "neighbours": {"Y": "6 Br (4 at 2.79 and 2 at 2.81 Å) [YBr₆ octahedron]", "Np": "6 Br (4 at 2.89 and 2 at 2.90 Å) [NpBr₆ octahedron, angles 83 to 94°]", "Br1": "1 Y at 2.81 Å and 1 Np at 2.89 Å", "Br2": "1 Y at 2.79 Å and 1 Np at 2.89 Å", "Br3": "1 Y at 2.79 Å and 1 Np at 2.90 Å"}, "lowest_mixture_of_other_formulas": [{"formula": "NpBr3", "space_group": "P6_3/m", "share_of_atoms": 0.5, "formation_energy_eV_per_atom": -1.952, "structure_is_from": "the Materials Project"}, {"formula": "YBr3", "space_group": "C2/m", "share_of_atoms": 0.5, "formation_energy_eV_per_atom": -2.13, "structure_is_from": "the Materials Project"}], "energy_above_that_mixture_meV_per_atom": 47}, "notes_on_the_results": {"notes": ["DFT reaches this structure both by itself and after a learned potential has taken the relaxation's first steps. No distortion of lower symmetry was looked for, except any that an order of spins or orbitals brings, so the crystal may be unstable against one.", "The lowest orders that were compared lie within 1 meV per magnetic atom of each other, so in this method the crystal would order only below about 10 K, if at all, unless other pairs of spins couple more strongly.", "The strongest bonds, judged by their lengths, form layers, and the shortest contact between those is Br–Br at 3.84 Å.", "The formation energy is relative to hcp Y (ferromagnetic in r²SCAN+rVV10, unlike the real metal; the moments lower that metal by about 40 meV per Y atom), α-Np and solid Br₂.", "The magnetic order is undecided, since the lowest states are too close to rank with confidence.", "The band gap is indirect, from Γ to a point near k = (0.55, 0.03, −0.38). Both edges of the gap belong to the majority spin. The least direct gap within one spin lies at a point near k = (0.41, 0, −0.4). r²SCAN puts the filled 5f levels of neptunium too high and the empty ones too low, so the real gap may be much wider than r²SCAN's, as it was by 1.5 to 2 eV in our tests of three dioxides. Here k is in the reciprocal axes of the conventional cell."]}, "run_times": {"relaxation_and_ground_state": ["The learned potential PET-OMat, first guess at the structure, which DFT may not use (8 atoms): 11 s on 4 vCPUs (AMD EPYC).", "r²SCAN+rVV10 single point, 5 runs (8 atoms, spin-polarised): from 59 s (36 k-points, light settings) to 3.4 min (3×3×3 k-mesh) on 4 vCPUs (Intel Xeon), summing to 10 min.", "r²SCAN+rVV10 single point, 5 runs (16 atoms, spin-polarised, light settings): from 31 s (18 k-points) to 60 s (20 k-points) on 16 vCPUs (Intel Xeon), summing to 3.8 min.", "r²SCAN+rVV10 relaxation, 7 runs (spin-polarised): from 67 s (8 atoms, 36 k-points, 2 steps) to 4.8 min (8 atoms, 3×3×3 k-mesh, 14 steps) on 16 vCPUs, summing to 15 min.", "r²SCAN+rVV10 single point with band energies, 3 runs (8 atoms, 162 k-points, spin-polarised): from 1.7 min (bands at 15 k-points) to 2.3 min (bands at 85 k-points) on 16 vCPUs (Intel Xeon), summing to 6.0 min.", "r²SCAN+rVV10 single point with band energies (8 atoms, 3×3×3 k-mesh, bands at 15 k-points, spin-polarised): 2.6 min on 4 vCPUs (Intel Xeon).", "r²SCAN+rVV10+SOC single point with band energies, 2 runs (8 atoms, 3×3×3 k-mesh): 3.9 min (bands at 15 k-points) and 7.9 min (with a search for the band edges over many further k-points) on 16 vCPUs (Intel Xeon).", "Together these used 11 vCPU-hours."]}}